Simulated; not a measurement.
{"series": "Knocking Al, kicked with one shared ligand, off bare Al(110), along the normal, after a modification (4 in the cell, or 4.4 per nm²)", "what_changes": "the modifier, and with it the site", "about": "These values are gathered from the members' own records, and the series may have further members that aren't given here. A pair of members is compared in the methods that have both. The methods disagree on it if two put it in opposite orders, each by more than any stated margin, and it's otherwise too close to tell if one is within that margin. Signs are counted likewise. A percentage is null where the mean size is within the margin. Agreement between methods doesn't show that they're right.", "quantities": [{"quantity": "the least kick that takes it off, in eV", "methods_and_checks": ["Molecular dynamics in r²SCAN in VASP, on few k-points, with each threshold found to within 3%. Where surfaces are compared, each has one site, chosen for its few bonds to the host, and beside a foreign atom if any is. It needn't be the easiest site. A group's atoms all get the same velocity, and the threshold for a recoil of just one of them could be quite different. A sample was searched again in other functionals. Three thresholds in r²SCAN were checked against electron-beam damage. A threshold's largest part is the energy to free an atom, which was checked by 24 elements' cohesive energies, without zero-point or spin–orbit terms. In r²SCAN those are a mean of 0.36 eV (6%) off, and the differences between elements 0.51 eV (25%), of which 94% have the right sign. The three thresholds meet the marks that were set beforehand, but those differences miss theirs, of 20%, so a comparison between elemental solids is rough."], "members": [{"member": "added Br: AlBr from atom 58, with 8 bonds to Al", "r²SCAN": 2.82}, {"member": "added Cl: AlCl from atom 57, with 9 bonds to Al and Cl", "note": "It probably has to squeeze past another atom.", "r²SCAN": 3.15}, {"member": "added O: AlO from atom 56, with 5 bonds to Al and O", "note": "Al₂O leaves.", "r²SCAN": 11.7, "PBEsol": 11.0, "RPBE": 9.06}]}, {"quantity": "the frozen removal energy, in eV", "methods_and_checks": ["In VASP, on few k-points. The energy to take the kicked atoms far away with every atom frozen, theirs and the slab's, as single points on the r²SCAN structure. The slab and the free atoms are each neutral, and each the lowest that a few starting spins led to. The other methods start from r²SCAN's electronic states, and only rVV10 has long-range dispersion. Nothing relaxes, so it's more than a desorption energy. It can't be measured."], "members": [{"member": "added Br: AlBr from atom 58, with 8 bonds to Al", "r²SCAN": 2.65, "r²SCAN+rVV10": 2.96, "PBEsol": 2.76, "RPBE": 1.84}, {"member": "added Cl: AlCl from atom 57, with 9 bonds to Al and Cl", "r²SCAN": 2.87, "r²SCAN+rVV10": 3.15, "PBEsol": 3.03, "RPBE": 1.99}, {"member": "added O: AlO from atom 56, with 5 bonds to Al and O", "r²SCAN": 10.36, "r²SCAN+rVV10": 10.56, "PBEsol": 9.87, "RPBE": 8.58}], "agreement": {"margin": 0.1, "all methods": {"on_each_member's_sign": {"agree": 3, "disagree": 0}, "on_each_pair's_order": {"agree": 3, "disagree": 0}}, "r²SCAN+rVV10 against r²SCAN": {"on_each_member's_sign": {"agree": 3, "disagree": 0}, "on_each_pair's_order": {"agree": 3, "disagree": 0}, "mean_difference": 0.263, "mean_absolute_difference_as_percent_of_the_mean_size": 5.0, "mean_absolute_difference_in_changes_between_members_as_percent_of_their_mean_size": 1.4}, "PBEsol against r²SCAN": {"on_each_member's_sign": {"agree": 3, "disagree": 0}, "on_each_pair's_order": {"agree": 3, "disagree": 0}, "mean_difference": -0.0733, "mean_absolute_difference_as_percent_of_the_mean_size": 4.8, "mean_absolute_difference_in_changes_between_members_as_percent_of_their_mean_size": 8.4}, "RPBE against r²SCAN": {"on_each_member's_sign": {"agree": 3, "disagree": 0}, "on_each_pair's_order": {"agree": 3, "disagree": 0}, "mean_difference": -1.16, "mean_absolute_difference_as_percent_of_the_mean_size": 21.9, "mean_absolute_difference_in_changes_between_members_as_percent_of_their_mean_size": 12.6}}}]}